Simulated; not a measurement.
{"material": "amorphous Sb₄₇Ge₁₈S₃₅", "family": "selector and phase-change alloys", "design": {"base": "Sb", "second": "S", "second_percent": 35, "third": "Ge", "third_percent": 18, "fourth": null, "fourth_percent": 0}, "nominal_atomic_percent": {"Ge": 18.0, "S": 35.0, "Sb": 47.0}, "method": "One cell of this glass, which learned potentials quenched from the melt and DFT then relaxed. One cell's values scatter about the glass's. The melts were cooled under a load, which was chosen to bring six trial glasses near their measured densities. So fast a quench leaves more disorder than a real glass has, and the composition may really crystallise or unmix. The cells were relaxed in r²SCAN+rVV10 at one k-point, without spin, first by VASP and then more tightly by our DFT code, which moved this cell's atoms by up to 0.07 Å. The density, the neighbours, the spectrum and HSE06's levels are our DFT code's, of the cells as it left them. The moduli, the formation energy and any dielectric constant are VASP's, of the cells as VASP had left them. A cell counts as relaxed if no force is over 0.15 eV/Å. A learned potential proposes how the ions follow a strain or a field, and directions in which it slides are pinned. That can leave one cell's modulus a fifth too high. The moduli are Voigt's averages, an upper bound. Neighbours are counted within 0.4 Å of the sum of their covalent radii but not across four-membered rings, and their means are over the atoms. The mean bond length averages each kind of bond's median. The formation energy is from the elements' crystals and molecules, whose runs had their own cutoff and k-meshes, with no correction. The electrons' responses are plain r²SCAN's. The spectrum is our DFT code's, of independent electrons on a 2×2×2 mesh, with the empty bands raised by HSE06's shift. Tauc's line is fitted where α is 100,000 to 400,000 per cm. The index is at 1550 nm, from that spectrum alone. The index leaves out the defects' absorption, below the Tauc gap or under 0.25 eV in r²SCAN. A nearly gapless cell's index can be a fifth from the others'. In plain r²SCAN this cell's gap is 0.33 eV at Γ, but it has none on the spectrum's mesh, so a gap at Γ overstates its band gap.", "check_against_measurements": {"summary": "Against measurements on chalcogenide films and glasses, this method's mean error, and its root-mean-square error in a change, were: density 3% low and 4% (32 cases, and 1 with no value); Young's modulus 14% low and 20% (32 cases); index 7% high and 11% (18 cases); dielectric constant κ 4% high and 24% (8 cases, and 2 with no value); Tauc gap 22% low and 29% (27 cases). Over amorphous materials of all sorts, they were 1% high and 2% for 50 bond lengths, and 1% high and 13% for 53 coordination numbers. Between like materials the Tauc gap did no better than predicting no change. There were too few cases to judge dielectric constant κ. No formation energy or thermal conductivity was compared. The check didn't have our DFT code's relaxation, spectra and levels, so the errors with those are untested.", "properties": {"density": {"bar": "met", "least_change_taken_as_resolved": "10%"}, "Young's modulus": {"bar": "missed, with an error in a change of 20%, against a bar of 13% and 44% for predicting no change", "least_change_taken_as_resolved": "22%"}, "refractive index": {"bar": "missed, with an error in a change of 11%, against a bar of 3.5% and 22% for predicting no change", "least_change_taken_as_resolved": "13%"}, "mean bond length": {"bar": "missed, with an error in a change of 2.7% among films, against a bar of 2% and 22% for predicting no change", "least_change_taken_as_resolved": "4%"}, "mean coordination number": {"bar": "missed, with an error in a change of 13% (15% among films), against a bar of 10% and 69% for predicting no change", "least_change_taken_as_resolved": "17%"}}, "failed": {"Tauc gap, between like materials": "an error in a change of 29%, against a bar of 9% and 24% for predicting no change"}}, "atoms_in_the_cell": {"Ge": 18, "S": 34, "Sb": 46}, "density_g_per_cm3": 4.748, "youngs_modulus_gpa": null, "mean_coordination": 2.898, "mean_bond_length_angstrom": 2.592, "formation_energy_ev_per_atom": -0.055, "refractive_index": 4.538, "tauc_gap_ev": 0.319, "bulk_modulus_gpa": null, "shear_modulus_gpa": null, "hse06_gap_between_levels_at_gamma_ev": 0.481, "failures": ["It gave no response to a field. As VASP had left it, its gap in r²SCAN is under 0.25 eV, which is too narrow for a finite field."], "structure_from_the_learned_potential": {"cubic_cell_side_angstrom": 14.008, "positions_angstrom": {"Ge": [[1.249, 9.491, 0.683], [10.832, 4.472, 0.026], [11.647, 3.581, 10.84], [7.068, 2.582, 4.535], [13.374, 2.237, 7.695], [6.831, 3.205, 11.484], [7.725, 2.995, 0.881], [5.195, 13.739, 3.825], [0.81, 5.211, 4.986], [6.979, 8.772, 4.202], [2.656, 10.992, 2.054], [12.67, 12.415, 13.627], [10.625, 2.467, 2.906], [9.887, 9.585, 2.304], [2.875, 11.55, 5.62], [13.894, 5.49, 12.836], [0.532, 13.235, 10.977], [10.461, 6.271, 8.75]], "S": [[10.774, 12.983, 12.441], [9.844, 4.774, 10.354], [11.568, 4.322, 2.12], [5.206, 13.986, 1.634], [5.035, 9.94, 0.167], [12.19, 3.427, 6.169], [2.409, 4.888, 6.66], [11.309, 2.647, 12.833], [1.206, 11.615, 3.725], [0.746, 4.354, 0.529], [11.864, 6.328, 13.327], [6.12, 6.76, 1.389], [11.786, 1.861, 9.367], [6.316, 3.463, 2.589], [1.498, 0.653, 1.841], [4.723, 2.433, 10.697], [9.264, 3.305, 4.61], [9.975, 7.405, 2.16], [4.994, 11.665, 4.528], [8.625, 4.87, 14.003], [0.098, 8.159, 2.098], [9.277, 1.496, 1.406], [7.901, 10.441, 2.946], [3.637, 0.899, 4.876], [1.257, 7.005, 12.05], [1.662, 1.013, 10.302], [7.298, 0.355, 4.291], [5.555, 5.242, 12.264], [13.682, 4.463, 10.824], [10.206, 10.128, 0.13], [6.38, 2.048, 13.455], [0.842, 3.062, 4.067], [3.108, 9.222, 5.456], [13.942, 0.136, 12.938]], "Sb": [[2.066, 11.192, 11.623], [6.447, 5.16, 8.476], [2.509, 0.417, 8.033], [6.792, 7.271, 11.393], [3.12, 5.059, 0.79], [1.782, 3.262, 8.379], [3.08, 7.826, 13.601], [6.695, 12.84, 12.097], [12.525, 0.861, 3.789], [5.221, 5.819, 4.801], [4.141, 4.751, 10.234], [2.808, 6.373, 3.356], [13.955, 9.387, 4.251], [11.505, 12.853, 2.015], [4.424, 8.872, 11.203], [7.886, 6.473, 3.16], [3.105, 13.258, 0.593], [5.259, 3.414, 6.417], [9.383, 12.061, 9.352], [12.944, 6.158, 7.79], [7.688, 8.839, 6.832], [10.628, 9.743, 7.132], [11.51, 7.434, 5.633], [9.091, 12.333, 0.082], [8.512, 0.549, 10.569], [13.596, 10.051, 12.645], [10.732, 13.82, 5.889], [13.535, 13.728, 6.827], [6.989, 0.936, 8.107], [10.428, 8.684, 9.814], [4.904, 13.61, 9.497], [2.764, 7.811, 9.055], [11.488, 10.846, 3.998], [13.59, 10.358, 7.768], [10.053, 2.437, 6.969], [7.164, 10.504, 10.507], [2.411, 10.659, 8.792], [5.524, 11.117, 8.218], [5.09, 7.375, 7.252], [8.936, 6.218, 6.538], [12.566, 12.572, 9.258], [7.045, 8.622, 0.077], [2.854, 2.345, 2.931], [4.253, 9.02, 3.224], [7.927, 12.469, 6.929], [13.3, 8.309, 9.689]]}}, "structure_relaxed_by_dft": {"cubic_cell_side_angstrom": 14.09, "positions_angstrom": {"Ge": [[1.272, 9.532, 0.686], [10.956, 4.539, 0.012], [11.762, 3.653, 10.903], [7.055, 2.632, 4.504], [13.442, 2.218, 7.751], [6.719, 3.166, 11.511], [7.85, 3.055, 0.847], [5.17, 13.726, 3.932], [0.824, 5.183, 4.924], [7.049, 8.804, 4.253], [2.688, 11.091, 1.976], [12.768, 12.507, 13.745], [10.717, 2.522, 2.93], [9.919, 9.714, 2.277], [2.887, 11.512, 5.659], [14.017, 5.545, 12.875], [0.599, 13.235, 11.069], [10.535, 6.309, 8.87]], "S": [[10.87, 13.215, 12.599], [9.915, 4.796, 10.474], [11.647, 4.384, 2.13], [5.253, 14.011, 1.736], [5.253, 10.099, 0.005], [12.309, 3.478, 6.233], [2.356, 4.837, 6.704], [11.511, 2.721, 12.922], [1.267, 11.723, 3.7], [0.671, 4.317, 0.464], [11.979, 6.401, 13.385], [6.238, 6.821, 1.374], [11.882, 1.936, 9.426], [6.432, 3.561, 2.52], [1.638, 0.838, 1.609], [4.529, 2.406, 11.0], [9.304, 3.345, 4.628], [10.081, 7.523, 2.165], [5.063, 11.653, 4.703], [8.745, 4.925, 14.037], [0.089, 8.311, 2.2], [9.384, 1.544, 1.427], [7.938, 10.488, 2.979], [3.433, 0.604, 4.885], [1.378, 7.028, 12.117], [1.614, 0.962, 10.264], [7.273, 0.385, 4.364], [5.53, 5.236, 12.222], [13.777, 4.587, 10.825], [10.186, 10.313, 0.106], [6.497, 2.044, 13.56], [0.918, 3.128, 3.879], [3.095, 9.193, 5.388], [0.047, 0.071, 13.05]], "Sb": [[2.163, 11.186, 11.719], [6.353, 4.856, 8.354], [2.512, 0.237, 8.028], [6.854, 7.243, 11.441], [3.025, 4.94, 0.845], [1.834, 3.107, 8.367], [3.12, 7.754, 13.771], [6.8, 12.926, 12.197], [12.598, 0.89, 3.867], [5.215, 5.866, 4.693], [4.055, 4.674, 10.218], [2.777, 6.441, 3.315], [14.035, 9.611, 4.277], [11.593, 13.02, 2.06], [4.498, 8.845, 11.279], [8.041, 6.555, 3.156], [3.206, 13.374, 0.52], [5.003, 3.466, 6.202], [9.337, 12.14, 9.396], [13.041, 6.279, 7.923], [7.689, 8.889, 6.935], [10.617, 9.848, 7.312], [11.557, 7.56, 5.797], [9.116, 12.541, 0.086], [8.611, 0.537, 10.647], [13.726, 10.143, 12.739], [10.72, 13.98, 5.892], [13.393, 13.71, 6.99], [7.059, 1.023, 8.198], [10.403, 8.716, 9.983], [4.913, 13.784, 9.538], [2.914, 7.781, 9.076], [11.522, 10.987, 3.985], [13.591, 10.409, 7.975], [10.127, 2.558, 6.968], [7.169, 10.554, 10.658], [2.455, 10.675, 8.846], [5.583, 11.212, 8.346], [5.17, 7.275, 7.259], [8.991, 6.312, 6.65], [12.581, 12.605, 9.505], [7.159, 8.649, 0.011], [3.028, 2.302, 2.958], [4.287, 9.091, 3.187], [7.894, 12.624, 6.994], [13.256, 8.361, 9.918]]}}, "structure_as_vasp_had_left_it": {"cubic_cell_side_angstrom": 14.104, "positions_angstrom": {"Ge": [[1.281, 9.528, 0.676], [10.947, 4.522, 0.01], [11.751, 3.644, 10.907], [7.041, 2.641, 4.531], [13.454, 2.237, 7.743], [6.717, 3.189, 11.53], [7.829, 3.044, 0.854], [5.175, 13.737, 3.932], [0.819, 5.183, 4.943], [7.052, 8.816, 4.252], [2.703, 11.093, 1.963], [12.802, 12.497, 13.756], [10.702, 2.5, 2.931], [9.942, 9.7, 2.281], [2.882, 11.529, 5.65], [14.015, 5.534, 12.894], [0.612, 13.261, 11.072], [10.544, 6.322, 8.89]], "S": [[10.9, 13.186, 12.598], [9.904, 4.791, 10.475], [11.648, 4.358, 2.124], [5.253, 14.031, 1.735], [5.274, 10.111, 14.09], [12.312, 3.488, 6.22], [2.366, 4.863, 6.728], [11.496, 2.701, 12.924], [1.256, 11.72, 3.675], [0.665, 4.304, 0.471], [11.974, 6.39, 13.401], [6.237, 6.83, 1.376], [11.882, 1.937, 9.412], [6.414, 3.556, 2.531], [1.628, 0.831, 1.619], [4.524, 2.439, 11.001], [9.302, 3.34, 4.629], [10.09, 7.503, 2.187], [5.065, 11.659, 4.699], [8.735, 4.916, 14.058], [0.05, 8.323, 2.166], [9.363, 1.523, 1.424], [7.95, 10.488, 2.962], [3.429, 0.603, 4.885], [1.376, 7.008, 12.124], [1.618, 0.992, 10.286], [7.27, 0.389, 4.384], [5.527, 5.263, 12.256], [13.769, 4.582, 10.839], [10.227, 10.285, 0.103], [6.466, 2.05, 13.569], [0.923, 3.108, 3.929], [3.094, 9.204, 5.391], [0.049, 0.069, 13.061]], "Sb": [[2.201, 11.222, 11.712], [6.35, 4.897, 8.373], [2.537, 0.302, 8.046], [6.869, 7.254, 11.455], [3.024, 4.93, 0.846], [1.809, 3.158, 8.412], [3.114, 7.729, 13.781], [6.813, 12.917, 12.211], [12.608, 0.888, 3.855], [5.214, 5.867, 4.7], [4.056, 4.719, 10.247], [2.769, 6.435, 3.321], [14.051, 9.602, 4.265], [11.606, 13.013, 2.055], [4.511, 8.879, 11.318], [8.033, 6.548, 3.168], [3.203, 13.396, 0.511], [4.971, 3.48, 6.238], [9.363, 12.162, 9.426], [13.053, 6.273, 7.927], [7.697, 8.913, 6.939], [10.639, 9.861, 7.336], [11.561, 7.57, 5.805], [9.149, 12.514, 0.081], [8.634, 0.542, 10.688], [13.773, 10.146, 12.722], [10.759, 13.984, 5.904], [13.459, 13.738, 6.978], [7.096, 1.051, 8.224], [10.434, 8.732, 10.02], [4.938, 13.821, 9.569], [2.926, 7.837, 9.084], [11.531, 10.985, 4.0], [13.624, 10.415, 7.951], [10.135, 2.558, 6.973], [7.165, 10.546, 10.643], [2.489, 10.73, 8.832], [5.598, 11.267, 8.331], [5.168, 7.311, 7.256], [8.994, 6.321, 6.666], [12.618, 12.618, 9.488], [7.182, 8.655, 0.019], [3.025, 2.293, 2.969], [4.292, 9.085, 3.19], [7.945, 12.668, 7.007], [13.298, 8.369, 9.914]]}}, "notes_on_the_results": {"why_null": "Values of youngs_modulus_gpa, bulk_modulus_gpa and shear_modulus_gpa that aren't known to be sound are left out."}, "run_times": ["melt and quench on a learned NEP in LAMMPS, and an anneal on PET-MAD-S 1.6, 6 runs (98 to 102 atoms): 824 to 1,290 s each on 4 vCPUs (AMD EPYC, Intel Xeon).", "r²SCAN+rVV10 relaxation in our DFT code, 6 runs (98 to 102 atoms): 54 to 177 s each on 8 vCPUs (AMD EPYC).", "r²SCAN optical spectrum and HSE06 levels in our DFT code, 6 runs (98 to 102 atoms): 106 to 224 s each on 16 vCPUs (AMD EPYC, Intel Xeon)."]}